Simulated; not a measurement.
{"formula": "Sn2TeS6", "space_group": "P-31m", "property": "effective masses", "method": {"name": "r²SCAN+rVV10 without spin–orbit coupling or phonons, as the bare bands' conductivity masses, averaged over each edge's carriers at 300 K", "program": "The DFT code and BoltzTraP2 26.3.1", "known_error": "In our tests against HSE06 with spin–orbit coupling, r²SCAN's mean masses were 8% off for the electrons of 12 semiconductors and 13% off for the holes of nine, which were mostly too light."}, "notes": ["A carrier's mass is the harmonic mean over directions.", "The distance to the next band is the least at one k-point, among the states within 0.1 eV of the edge.", "Coordinates of k are in the reciprocal axes of the conventional cell.", "The remaining notes are on the crystal's structure and ground state.", "Without spin–orbit coupling, a narrow gap in r²SCAN+rVV10 of a compound of Sb, Te, Hg or Tl can be too wide as well as too narrow."], "values": {"electron_mass_mₑ": 0.66, "electron_masses_by_direction_mₑ": {"in the ab plane": 0.58, "along c": 0.93}, "electron_density_of_states_mass_mₑ": 1.7, "effective_density_of_conduction_states_at_300_K_per_cm3": 5.4e+19, "conduction_bottom_at": "near k = (0.63, −0.27, 0.33)", "distance_to_the_next_conduction_band_eV": 0.0, "hole_mass_mₑ": 1.2, "hole_masses_by_direction_mₑ": {"in the ab plane": 1.5, "along c": 0.8}, "hole_density_of_states_mass_mₑ": 1.6, "effective_density_of_valence_states_at_300_K_per_cm3": 5.2e+19, "valence_top_at": "A", "distance_to_the_next_valence_band_eV": 1.11}, "structure": {"cell": {"a": 6.427, "c": 5.988}, "sites": [["Sn", "2c", "1/3", "2/3", 0], ["Te", "1a", 0, 0, 0], ["S", "6k", 0.3456, 0, 0.2485]], "relaxed_in": "r²SCAN+rVV10", "starting_structure": "a calculated one from the Alexandria database"}, "ground_state": {"method": "r²SCAN+rVV10", "program": "dft", "energy_above_hull_meV_per_atom": 38, "magnetic_order": "none"}, "run_times": {"this_property": ["r²SCAN+rVV10 single point with band energies, 3 runs (9 atoms, 4×4×4 k-mesh): from 9 s (bands at 44 k-points) to 20 s (bands at 67 k-points) on 4 vCPUs (AMD EPYC), summing to 39 s.", "r²SCAN+rVV10 single point with band energies, 4 runs (9 atoms, 4×4×4 k-mesh): from 9 s to 10 s (both of those: bands at 320 k-points) on 16 vCPUs (AMD EPYC), summing to 39 s.", "BoltzTraP2, band interpolation and Boltzmann transport (9 atoms, 3 bands, 592 irreducible k-points): 31 s on 4 vCPUs (AMD EPYC).", "Together these used 15 vCPU-minutes."]}}